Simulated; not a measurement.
{"formula": "Pt2Al3", "space_group": "P-3m1", "property": "core-level shift in X-ray photoemission", "of": {"line": "Al 2p", "reference": "aluminium, in space group 225"}, "method": {"name": "r²SCAN without spin–orbit coupling, with a core electron lifted to the Fermi level on one atom in a supercell of 40 atoms, and the valence electrons relaxed (ΔSCF). Our own script subtracts the reference crystal's result", "program": "VASP 6.6.1", "known_error": "In our tests on 43 lines of metals it missed the measured shifts by 0.3 eV on average, and Pd's and Pt's in intermetallics were about 0.6 too high."}, "notes": ["The sites of Al are numbered as the structure lists them, and a value without a site is the mean over its atoms.", "A positive shift is a higher binding energy than the reference's. The initial-state part is from the level's depth in the ground state, and the screening part is positive where the hole is screened less well than in the reference. Satellites, vibrations and surfaces are left out.", "The level's depth is from the crystal's own cell, and the screening part from two runs of the supercell with the same settings, with the hole and without. There the hole's atom is a species of its own, and the others may have softer PAW files.", "The reference was calculated at its measured structure."], "caution": "The crystal's structure or ground state is in some doubt; see the notes after the results.", "values": {"binding_energy_from_the_fermi_level_eV": 73.07, "binding_energy_shift_eV": 0.37, "initial_state_part_eV": -0.03, "screening_part_eV": 0.4, "binding_energy_from_the_fermi_level_by_site_eV": {"Al1": 73.12, "Al2": 73.04}, "binding_energy_shift_by_site_eV": {"Al1": 0.42, "Al2": 0.34}, "initial_state_part_by_site_eV": {"Al1": 0.01, "Al2": -0.05}, "screening_part_by_site_eV": {"Al1": 0.41, "Al2": 0.39}, "counted_from": "the Fermi level", "reference_counted_from": "the Fermi level"}, "structure": {"cell": {"a": 4.211, "c": 5.189}, "sites": [["Pt", "2d", "1/3", "2/3", 0.1662], ["Al", "1a", 0, 0, 0], ["Al", "2d", "1/3", "2/3", 0.647]], "relaxed_in": "r²SCAN", "starting_structure": "a calculated one from the Materials Project"}, "ground_state": {"method": "r²SCAN", "program": "our DFT code", "energy_above_hull_meV_per_atom": 0, "magnetic_order": "none"}, "notes_on_the_results": {"notes": ["The remaining notes are on the crystal's structure and ground state.", "Learned potentials relaxed some other structures of this formula and put them higher, and DFT didn't calculate them, so one may still be lower."]}, "run_times": {"this_property": ["VASP, r²SCAN ground state with its core levels, 2 runs: 12 s (1 atom, 23×23×23 k-mesh) and 45 s (5 atoms, 1,152 k-points) on 16 vCPUs (AMD EPYC).", "VASP, r²SCAN ΔSCF core-level binding energy from a ground state and a core-hole run, 3 runs: from 77 s (27 atoms, 4×4×4 k-mesh) to 4.2 min (40 atoms, 36 k-points) on 16 vCPUs, summing to 8.2 min.", "Together these used 2.4 vCPU-hours.", "Its runs, timed or not, include those on its reference."]}}